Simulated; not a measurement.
{"formula": "K4GeBr6", "space_group": "P4/mnc", "property": "band gap", "method": {"name": "HSE06, without phonons or spin–orbit coupling, but for the values that name the coupling", "program": "dft", "known_error": "In our tests on 31 oxides and halides of Zn, Cd, Ga, In, Ge, Sn or Sb, HSE06's gap was nearly always narrower than the measured one, by 0.55 eV on average."}, "notes": ["HSE06's band edges were sought on its k-mesh, at points where the ground state's bands lie at or near their edges, and where its own levels pointed to a narrower gap. So a place that symmetry doesn't fix is usually taken from those bands, and is only rough.", "Coordinates of k are in the reciprocal axes of the conventional cell."], "values": {"band_gap_eV": 3.95, "gap_type": "indirect", "valence_top_at": "A", "conduction_bottom_at": "near k = (0.27, 0, 0)", "least_direct_gap_eV": 4.07, "least_direct_gap_at": "R", "band_gap_with_spin_orbit_eV": 3.9}, "structure": {"cell": {"a": 8.699, "c": 9.18}, "sites": [["K", "8g", 0.1614, 0.6614, 0.25], ["Ge", "2a", 0, 0, 0], ["Br", "4e", 0, 0, 0.3002], ["Br", "8h", 0.1115, 0.3111, 0]], "relaxed_in": "r²SCAN+rVV10", "starting_structure": "a calculated one from the Alexandria database"}, "ground_state": {"method": "r²SCAN+rVV10", "program": "dft", "energy_above_hull_meV_per_atom": 24, "band_gap_eV": 3.36, "magnetic_order": "none"}, "notes_on_the_results": {"notes": ["The gap with spin–orbit coupling is HSE06's, less the 0.05 eV that the coupling takes from the gap in r²SCAN on this structure."]}, "run_times": {"this_property": ["HSE06 single point with band energies (22 atoms, 8 k-points, bands at 4 k-points): 27 s on 16 vCPUs (Intel Xeon).", "r²SCAN single point, 2 runs (22 atoms): 13 s (3×3×3 k-mesh) and 47 s (54 k-points) on 4 vCPUs (Intel Xeon).", "r²SCAN single point with band energies, 2 runs (22 atoms, 3×3×3 k-mesh): 23 s (bands at 53 k-points) and 25 s (bands at 60 k-points) on 16 vCPUs (Intel Xeon).", "r²SCAN+SOC single point with band energies (22 atoms, 3×3×3 k-mesh, with a search for the band edges over many further k-points): 30 s on 16 vCPUs (Intel Xeon).", "Together these used 32 vCPU-minutes.", "Of these, the runs added for a study of the band edges with spin–orbit coupling (methods run: r²SCAN, r²SCAN+SOC) used 25 vCPU-minutes.", "A calculation may also rest on runs that weren't added for it."]}}